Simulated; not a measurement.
{"material": "amorphous Fe₄₁Co₃₈P₂₁", "nominal_atomic_percent": {"Co": 38.0, "Fe": 41.0, "P": 21.0}, "how_its_cells_were_made": "The learned potential PET-OMat-S 1.0 cooled 4 melts of about 100 atoms (starting temperature 1500 to 1600 K) at 17 K/ps, with its pressure corrected to DFT's, to 45% of their starting temperature, and then to 300 K in a few ps. VASP, in r²SCAN at one k-point, with collinear spin from a ferromagnetic start, then relaxed each glass's atoms and volume at 0 K. So fast a quench leaves more disorder than a real glass has, and the composition may really crystallise or unmix.", "cell": "Number 4 of 4. One cell's values scatter about the glass's.", "atoms_in_the_cell": {"Co": 39, "Fe": 42, "P": 21}, "structure": {"method": "A learned potential's quench, relaxed in r²SCAN by VASP.", "cubic_cell_side_angstrom": 10.514, "positions_angstrom": {"Co": [[0.8, 5.14, 0.15], [5.93, 9.62, 2.89], [9.27, 0.14, 2.01], [6.35, 5.06, 0.79], [9.23, 1.94, 3.44], [0.25, 3.02, 1.81], [0.44, 2.87, 9.92], [7.53, 7.53, 0.24], [9.57, 9.3, 10.24], [6.9, 2.1, 7.06], [1.21, 10.05, 8.89], [9.97, 6.66, 3.59], [0.62, 0.67, 0.7], [10.09, 8.7, 7.33], [6.02, 8.83, 9.08], [6.71, 4.54, 6.68], [2.58, 4.34, 8.96], [0.44, 2.14, 5.38], [3.51, 3.87, 3.8], [7.79, 0.5, 8.98], [7.34, 3.15, 4.52], [9.99, 0.79, 7.17], [6.26, 0.93, 4.91], [2.0, 5.94, 7.13], [8.94, 2.8, 8.61], [8.11, 10.02, 6.56], [4.85, 7.04, 0.01], [0.09, 4.75, 8.39], [8.02, 10.07, 3.97], [2.71, 1.41, 10.3], [9.18, 6.86, 9.0], [10.07, 7.14, 0.89], [5.57, 6.5, 5.48], [4.56, 3.05, 0.11], [7.19, 7.55, 3.99], [4.04, 9.93, 4.76], [2.64, 10.16, 1.77], [7.08, 1.27, 2.51], [1.58, 5.46, 4.76]], "Fe": [[4.0, 9.37, 7.49], [5.46, 3.03, 2.42], [8.06, 5.6, 5.0], [8.74, 4.84, 10.38], [8.8, 2.02, 0.49], [5.14, 0.81, 9.26], [0.91, 1.01, 3.03], [10.27, 10.33, 4.91], [4.45, 2.92, 8.13], [3.46, 7.17, 8.68], [4.05, 5.02, 1.55], [5.95, 4.97, 3.64], [1.29, 2.23, 7.81], [1.0, 8.01, 5.21], [10.07, 6.31, 6.42], [9.91, 4.25, 4.1], [6.18, 9.01, 5.65], [6.62, 6.17, 8.94], [5.76, 7.11, 2.1], [3.42, 9.41, 10.07], [7.96, 6.07, 2.26], [3.35, 7.64, 5.78], [0.53, 8.96, 2.56], [7.68, 7.3, 6.9], [7.32, 10.13, 0.66], [1.74, 5.02, 2.32], [2.72, 1.56, 4.74], [3.71, 6.35, 3.48], [4.75, 0.68, 1.17], [7.96, 3.61, 2.16], [2.57, 7.14, 1.0], [8.56, 8.47, 2.24], [3.0, 2.23, 2.17], [9.03, 3.56, 6.41], [4.4, 1.09, 6.48], [5.13, 3.19, 5.47], [6.71, 3.5, 9.18], [2.77, 3.53, 6.38], [9.07, 8.23, 5.11], [1.86, 10.32, 6.39], [4.57, 5.31, 7.47], [1.03, 7.04, 9.26]], "P": [[1.76, 8.25, 7.43], [8.16, 8.79, 8.66], [3.0, 0.78, 8.26], [1.41, 3.18, 3.73], [6.16, 10.51, 7.43], [0.66, 4.17, 6.35], [1.18, 8.91, 0.34], [5.38, 7.47, 7.39], [4.72, 5.0, 9.66], [2.28, 3.53, 0.51], [5.35, 9.04, 0.74], [3.78, 5.26, 5.41], [9.99, 0.9, 9.33], [6.53, 1.94, 0.38], [9.9, 5.08, 1.87], [1.68, 7.11, 3.2], [4.87, 8.07, 4.02], [8.4, 5.05, 8.0], [8.59, 1.47, 5.49], [4.62, 1.0, 3.39], [2.0, 9.84, 4.12]]}}, "density": {"method": "The volume that VASP's r²SCAN gave after the learned potential's quench.", "known_error": "Against 31 measured amorphous metals it was 3% high on average, and its root-mean-square error in a change was 9%.", "g_per_cm3": 7.56}}